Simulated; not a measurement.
{"material": "amorphous SiO₂/largely crystalline HfO₂ with an oxide layer of 50% Hg and 50% La", "family": "dipole layers between amorphous silica and largely crystalline hafnia", "design": {"dopant": "La", "codopant": "Hg", "share": 50}, "added_cations_1e14_per_cm2": {"Hg": 3.63, "La": 3.63}, "method": "Learned potentials made this structure. NEP89 quenched the two films, and PET-MAD relaxed them, and then, with every mass set to 25 u, melted the middle of the stack at 5000 K, held it at 3200 K for 4.5 ps, cooled it to 1400 K in 9 ps and then to 100 K, and relaxed it. r²SCAN at 500 eV (PAW, Γ point, dipole correction) then relaxed it for up to 12 steps, towards 0.12 eV/Å. Atoms tagged 0 stayed where the potentials put them, and those tagged 2 moved as one body. The undoped stacks' and crystalline oxides' values were calculated beforehand in the DFT code, with the same PAW files. A threshold shift is the vacuum step of a blank, which is the same stack with a layer of HfO₂, less this stack's.", "check_against_measurements": "This method missed its check: for six elements, differences between mean shifts were 0.32 V off, where 0.25 was allowed and predicting no change gives 0.44. That supports a large change's direction, and not its size. The other quantities are unchecked. No measured shift was compared for Hg.", "limits": "There is no silicon channel, gate metal or fixed charge, and the layer was put at the interface by hand. The potentials have no explicit long-range electrostatics. PET-MAD's energies favour large dipoles more than r²SCAN's do, so it probably exaggerates differences between layers. The slab's free faces can set its gap. The melt's height is fixed by an assumed volume for each oxide, which the added thickness mostly repeats.", "note": "This is one small glass. Its step scatters from glass to glass by 0.6 to 1.2 V, depending on the layer, so only the mean of many is a prediction. A state's shares are as the DFT code divides it among the atoms, and another division would give other shares.", "zero_of_the_shifts": "The blank only adds HfO₂ to HfO₂, which should shift nothing, yet its vacuum step lies 0.26 ± 0.05 V from that of the stack with no layer, for an unknown cause. So the zero of these shifts is unsure by about that much, and those from the blank were mostly more negative than the measured ones.", "r2SCAN": {"vacuum_step_hafnia_less_silica_eV": -1.345, "slab_gap_eV": 1.591, "highest_filled_state_shares": {"Si": 0.02, "O": 0.94, "Hf": 0.0, "Hg": 0.02, "La": 0.01}, "lowest_empty_state_shares": {"Si": 0.02, "O": 0.49, "Hf": 0.03, "Hg": 0.44, "La": 0.02}, "threshold_shift_V": -0.747, "largest_force_left_eV_per_angstrom": 1.424, "dopants": {"Hg": {"effective_coordination_number": 2.12, "oxygen_bond_angstrom": 2.057, "share_of_its_oxygens_on_Si": 0.88, "share_of_its_oxygens_on_Hf": 0.12}, "La": {"effective_coordination_number": 5.58, "oxygen_bond_angstrom": 2.409, "share_of_its_oxygens_on_Si": 0.59, "share_of_its_oxygens_on_Hf": 0.5}}, "Si_O_Si_bridges": 40, "oxygens_on_one_Si": 17, "O_O_bonds": 0}, "structure_from_the_learned_potentials": {"cell_angstrom": [10.5, 10.5, 29.0], "elements": "Si O Si Si Si O O O O Si O O Si O O O O O Si O O Si O O Si Si O Si O Si O O O O Si O O Si O Si O O O Si Si O Si Si Si O Si O O O Si O O O O O O O O Si O O O O O Si O O O Hf Hf Hf Hf Hf Hf O Hf O Hf O O O O O Hf Hf O O O O Hf O O O Hf O O O O O Hf O O O O Hf Hf Hf Hf O O O O O O O O Hf O Hf O O O Hf O O O O Hf O O O O Hf O Hf O O Hf O Hg O O O O O O La Hg Hg La O Hg O O O La La", "tags": "111101100011101111100011001001100010010001111001001111000110010000110111121221211111212122211222211112121211212212112211112112211122112222221222111111111111111111", "positions_angstrom": [[9.552, 8.912, 14.383], [7.116, 10.204, 11.22], [5.951, 9.136, 10.811], [2.19, 7.105, 9.361], [8.864, 7.868, 6.209], [7.728, 2.221, 11.96], [8.817, 10.37, 14.29], [5.533, 2.681, 6.546], [7.373, 4.471, 5.906], [2.384, 2.802, 8.762], [0.647, 9.16, 14.427], [9.431, 4.172, 10.115], [9.613, 3.981, 16.379], [10.433, 10.126, 8.437], [3.191, 9.462, 14.665], [8.656, 1.177, 9.635], [8.985, 7.784, 10.363], [3.349, 1.716, 9.552], [7.849, 7.451, 9.236], [9.747, 3.645, 5.257], [7.304, 3.575, 8.35], [9.928, 2.061, 5.637], [8.854, 2.532, 16.294], [8.966, 8.245, 15.743], [4.35, 5.27, 8.666], [6.373, 3.944, 7.056], [4.666, 10.016, 10.307], [0.784, 9.171, 7.425], [3.167, 4.187, 8.547], [9.1, 6.982, 11.811], [10.23, 5.845, 11.776], [6.188, 0.344, 5.527], [8.029, 0.079, 7.373], [1.421, 7.861, 8.11], [0.502, 4.548, 10.592], [2.064, 2.247, 7.298], [4.922, 0.519, 7.88], [1.908, 2.453, 12.526], [10.311, 8.581, 6.288], [8.949, 4.845, 6.039], [3.718, 6.763, 8.745], [9.372, 8.044, 13.01], [7.592, 6.408, 12.151], [8.498, 4.565, 8.888], [4.72, 0.882, 9.432], [1.906, 10.106, 6.741], [2.13, 1.106, 6.165], [7.448, 1.229, 10.738], [5.07, 1.144, 6.38], [5.334, 5.141, 7.397], [6.217, 6.961, 12.899], [5.576, 8.2, 12.051], [10.499, 1.16, 18.374], [7.638, 5.866, 9.29], [7.746, 10.481, 5.767], [3.649, 1.097, 5.581], [9.071, 6.394, 5.534], [5.106, 4.9, 10.037], [7.272, 0.878, 18.128], [9.815, 1.931, 7.266], [0.899, 1.515, 5.166], [1.353, 5.767, 9.817], [9.45, 4.824, 7.596], [9.256, 0.728, 8.205], [8.181, 7.773, 7.694], [7.981, 8.925, 5.327], [2.316, 8.089, 10.628], [5.993, 1.726, 10.046], [8.751, 1.072, 5.05], [1.999, 8.385, 14.875], [6.494, 8.251, 9.573], [1.118, 3.212, 9.635], [2.019, 8.226, 16.513], [7.001, 9.197, 23.521], [5.272, 7.616, 18.592], [8.751, 6.613, 22.422], [5.249, 1.361, 22.42], [3.48, 4.965, 19.744], [5.249, 6.61, 22.423], [7.192, 8.816, 18.198], [6.96, 4.892, 19.758], [6.94, 6.367, 18.377], [8.706, 2.291, 18.492], [3.523, 6.401, 18.328], [1.748, 10.492, 23.891], [7.123, 3.556, 18.217], [0.004, 5.204, 21.943], [1.759, 6.37, 20.283], [0.0, 9.2, 23.522], [1.749, 6.611, 22.427], [10.497, 10.453, 21.938], [1.82, 1.162, 20.286], [1.619, 3.805, 20.018], [3.498, 10.448, 21.936], [0.0, 3.947, 23.524], [7.001, 2.474, 22.132], [1.748, 2.798, 23.947], [5.336, 9.067, 20.016], [8.825, 7.591, 18.634], [1.125, 1.182, 11.775], [8.753, 9.036, 20.132], [8.751, 8.048, 23.949], [10.438, 8.85, 18.299], [5.249, 10.49, 23.892], [7.041, 10.21, 19.799], [0.001, 7.73, 22.132], [8.884, 3.808, 19.925], [8.706, 1.1, 20.279], [8.748, 10.49, 23.896], [3.506, 10.302, 19.862], [8.751, 1.362, 22.421], [3.5, 9.197, 23.52], [10.477, 10.204, 19.814], [1.75, 8.051, 23.95], [5.221, 6.354, 20.312], [5.16, 0.641, 16.211], [7.002, 10.447, 21.936], [3.499, 7.723, 22.134], [5.212, 1.063, 20.163], [8.787, 6.355, 20.27], [1.72, 9.119, 20.07], [3.747, 9.792, 16.535], [10.499, 2.481, 22.129], [1.689, 2.372, 18.586], [8.767, 5.297, 16.777], [7.001, 7.724, 22.133], [8.747, 5.239, 23.893], [1.722, 7.696, 18.55], [3.509, 8.899, 18.415], [3.087, 0.865, 18.046], [5.25, 2.798, 23.946], [3.496, 5.196, 21.94], [0.01, 5.031, 19.807], [3.212, 3.609, 18.105], [6.997, 5.198, 21.938], [3.499, 2.474, 22.132], [5.248, 5.239, 23.896], [3.498, 3.946, 23.523], [8.751, 2.798, 23.949], [1.747, 1.363, 22.418], [6.588, 7.628, 14.345], [5.25, 8.049, 23.947], [7.0, 3.945, 23.522], [1.75, 5.24, 23.903], [4.542, 5.368, 15.595], [0.086, 6.392, 18.342], [5.301, 5.664, 13.076], [10.11, 4.155, 14.836], [1.336, 2.24, 14.028], [1.006, 3.8, 12.025], [3.47, 2.722, 12.334], [5.441, 3.745, 11.803], [0.92, 5.541, 14.101], [1.751, 9.894, 11.172], [5.204, 2.382, 17.91], [2.282, 7.002, 14.09], [7.492, 6.25, 15.553], [5.19, 3.896, 19.86], [5.179, 8.413, 16.628], [0.07, 3.703, 17.75], [7.051, 9.779, 16.017], [9.647, 1.983, 13.693]]}, "structure_after_r2SCAN": {"cell_angstrom": [10.5, 10.5, 29.0], "elements": "Si O Si Si Si O O O O Si O O Si O O O O O Si O O Si O O Si Si O Si O Si O O O O Si O O Si O Si O O O Si Si O Si Si Si O Si O O O Si O O O O O O O O Si O O O O O Si O O O Hf Hf Hf Hf Hf Hf O Hf O Hf O O O O O Hf Hf O O O O Hf O O O Hf O O O O O Hf O O O O Hf Hf Hf Hf O O O O O O O O Hf O Hf O O O Hf O O O O Hf O O O O Hf O Hf O O Hf O Hg O O O O O O La Hg Hg La O Hg O O O La La", "tags": "111101100011101111100011001001100010010001111001001111000110010000110111121221211111212122211222211112121211212212112211112112211122112222221222111111111111111111", "positions_angstrom": [[9.781, 9.04, 14.023], [7.005, 10.118, 11.232], [5.852, 9.062, 10.737], [2.196, 7.113, 9.331], [8.864, 7.868, 6.209], [7.69, 2.142, 11.941], [9.049, 10.458, 13.734], [5.533, 2.681, 6.546], [7.373, 4.471, 5.906], [2.384, 2.802, 8.762], [0.856, 9.291, 13.84], [9.438, 4.051, 10.092], [10.066, 4.303, 15.713], [10.433, 10.126, 8.437], [3.39, 9.892, 13.938], [8.635, 1.105, 9.665], [8.916, 7.817, 10.349], [3.326, 1.714, 9.565], [7.812, 7.436, 9.201], [9.747, 3.645, 5.257], [7.304, 3.575, 8.35], [9.928, 2.061, 5.637], [9.266, 2.871, 15.662], [9.258, 8.553, 15.495], [4.35, 5.27, 8.666], [6.373, 3.944, 7.056], [4.588, 9.973, 10.261], [0.784, 9.171, 7.425], [3.167, 4.187, 8.547], [9.08, 6.905, 11.7], [10.207, 5.782, 11.59], [6.188, 0.344, 5.527], [8.029, 0.079, 7.373], [1.421, 7.861, 8.11], [0.534, 4.537, 10.501], [2.064, 2.247, 7.298], [4.922, 0.519, 7.88], [2.18, 2.564, 12.476], [10.311, 8.581, 6.288], [8.949, 4.845, 6.039], [3.718, 6.763, 8.745], [9.464, 7.88, 12.933], [7.552, 6.322, 12.092], [8.518, 4.53, 8.878], [4.684, 0.865, 9.422], [1.906, 10.106, 6.741], [2.13, 1.106, 6.165], [7.401, 1.123, 10.726], [5.07, 1.144, 6.38], [5.334, 5.141, 7.397], [6.242, 6.99, 12.855], [5.435, 8.014, 11.895], [10.842, 1.706, 17.702], [7.685, 5.842, 9.324], [7.746, 10.481, 5.767], [3.649, 1.097, 5.581], [9.071, 6.394, 5.534], [5.099, 4.976, 10.071], [7.582, 1.326, 17.418], [9.815, 1.931, 7.266], [0.899, 1.515, 5.166], [1.374, 5.764, 9.75], [9.45, 4.824, 7.596], [9.256, 0.728, 8.205], [8.181, 7.773, 7.694], [7.981, 8.925, 5.327], [2.282, 8.111, 10.597], [5.975, 1.683, 10.044], [8.751, 1.072, 5.05], [2.322, 8.715, 14.223], [6.434, 8.211, 9.503], [1.083, 3.194, 9.574], [2.38, 8.625, 15.844], [7.336, 9.726, 22.785], [5.649, 8.193, 17.876], [9.086, 7.142, 21.686], [5.583, 1.89, 21.684], [3.843, 5.434, 19.031], [5.583, 7.139, 21.687], [7.469, 9.274, 17.56], [7.365, 5.39, 19.019], [7.227, 6.819, 17.608], [9.005, 2.735, 17.808], [3.961, 6.768, 17.331], [2.082, 11.021, 23.154], [7.41, 4.005, 17.529], [0.338, 5.733, 21.207], [2.208, 6.87, 19.487], [0.335, 9.729, 22.786], [2.083, 7.14, 21.69], [10.831, 10.982, 21.202], [2.158, 1.665, 19.559], [2.013, 4.305, 19.27], [3.832, 10.978, 21.2], [0.334, 4.476, 22.788], [7.335, 3.003, 21.396], [2.082, 3.327, 23.211], [5.654, 9.578, 19.358], [9.217, 8.154, 17.84], [1.326, 1.277, 11.806], [9.135, 9.552, 19.362], [9.085, 8.578, 23.213], [10.856, 9.397, 17.573], [5.583, 11.019, 23.156], [7.393, 10.678, 19.126], [0.335, 8.259, 21.396], [9.272, 4.299, 19.145], [9.02, 1.601, 19.56], [9.082, 11.019, 23.16], [3.808, 10.765, 19.171], [9.085, 1.891, 21.685], [3.834, 9.726, 22.784], [10.841, 10.739, 19.118], [2.084, 8.58, 23.214], [5.443, 6.895, 19.525], [5.385, 1.174, 15.446], [7.336, 10.976, 21.2], [3.833, 8.252, 21.398], [5.53, 1.565, 19.427], [9.112, 6.844, 19.487], [2.046, 9.612, 19.408], [3.971, 10.319, 15.815], [10.834, 3.01, 21.393], [2.046, 2.857, 17.844], [9.182, 5.528, 16.27], [7.335, 8.253, 21.397], [9.081, 5.768, 23.157], [2.03, 8.226, 17.857], [3.823, 9.324, 17.744], [3.39, 1.316, 17.33], [5.584, 3.327, 23.21], [3.83, 5.726, 21.204], [0.365, 5.539, 19.087], [3.622, 4.143, 17.302], [7.332, 5.727, 21.202], [3.833, 3.004, 21.396], [5.582, 5.768, 23.16], [3.833, 4.475, 22.787], [9.086, 3.327, 23.213], [2.081, 1.892, 21.682], [6.788, 7.826, 14.114], [5.584, 8.578, 23.21], [7.334, 4.474, 22.785], [2.084, 5.77, 23.167], [4.463, 6.037, 15.25], [0.444, 6.902, 17.625], [5.414, 5.637, 13.375], [10.404, 4.533, 14.155], [1.662, 2.439, 14.002], [1.263, 3.862, 11.886], [3.744, 2.73, 12.246], [5.657, 3.707, 11.71], [1.291, 5.894, 13.621], [1.842, 9.967, 11.109], [5.536, 2.745, 17.324], [2.676, 7.319, 13.485], [7.922, 6.516, 15.158], [5.545, 4.412, 19.231], [5.462, 9.053, 15.971], [0.632, 4.174, 16.953], [7.275, 10.333, 15.407], [9.922, 2.144, 13.29]]}, "run_times": ["melt and quench of 2 cells with the learned potential PET-MAD, 64 runs (162 atoms): 2,483 to 5,645 s each on 4 vCPUs (AMD EPYC, Intel Xeon).", "r²SCAN relaxation, 117 runs (162 atoms): 129 to 1,489 s each on 16 vCPUs (AMD EPYC, Intel Xeon).", "HSE06 single point, 3 runs (162 atoms): 426 to 849 s each on 16 vCPUs (AMD EPYC, Intel Xeon)."]}